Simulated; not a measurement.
{"material": "amorphous Sb₁₅Ge₉Te₅₆S₂₀", "nominal_atomic_percent": {"Ge": 9.0, "S": 20.0, "Sb": 15.0, "Te": 56.0}, "how_its_cells_were_made": "A learned potential (a NEP) cooled 6 melts of about 100 atoms (starting temperature 1200 K) at 0.7 K/ps, under 0.3 GPa, and another, PET-MAD, annealed them. VASP, in r²SCAN+rVV10 without spin, then relaxed each glass's atoms and volume at 0 K. The melts were cooled under a load, which was chosen to bring six trial glasses near their measured densities. So fast a quench leaves more disorder than a real glass has, and the composition may really crystallise or unmix.", "cells": 6, "density": {"method": "The volume that VASP's r²SCAN+rVV10 gave after the learned potential's quench.", "known_error": "It was about 4% under the measured density in 32 chalcogenide glasses and films.", "g_per_cm3": 5.13}, "thermal_conductivity": {"method": "Calculated by the harmonic theory of Allen and Feldman, in r²SCAN+rVV10 without spin, by our plane-wave PAW DFT code. That relaxed each cell's atoms again at its volume, to 0.003 eV/Å, and found its force constants by perturbation theory, at 300 eV and Γ. They were interpolated to 4×4×4 wavevectors, with the long-ranged forces of the Born charges. Those forces are left out in cells 3, 4 and 5, and the levels there are smeared by 0.05 eV. A mode's diffusivity sums its couplings to the others by the heat flux, and we gave that sum's delta function a Gaussian's standard deviation of 0.31 to 0.33 meV, which is four spacings of the lower half of the modes. The modes have Bose–Einstein statistics, and the structure is frozen at every temperature. Anharmonicity, the long free paths of sound waves, any electrons' heat and a film's interfaces are left out.", "known_error": "It usually reads low, and it failed its check on changes. For about 35 chalcogenide glasses and films at room temperature, it gave a median of about 0.75 of the measured value, and 0.6 to 1.15 for eight in ten. Most bulk selenides read about 0.7, as did Ge₂Sb₂Te₅, the best-measured film, while one laboratory's films and two Te-rich glasses mostly read high. It followed the changes among bulk Ge–Ga–Se glasses, but among like tellurides it did worse than assuming none. Other temperatures are unchecked, and many such glasses soften or crystallise below 600 K.", "numerical_tests": "In tests on about ten chalcogenide cells, another k-point moved the value at 300 K by up to 4%, and the recommended 500 eV by about 1% at most. Leaving out the Born charges' forces lowered it by 2 to 6%. VASP's force constants, with our own sum, gave 7% more in one cell. Twice the atoms moved GeSe₂'s by −1 ± 3%.", "cautions": ["Some of these results are doubtful; see the notes after them."], "at_300_k_w_per_m_k": 0.133, "its_standard_error_over_the_cells": 0.004, "by_cell_at_300_k_w_per_m_k": {"1": 0.134, "2": 0.131, "3": 0.127, "4": 0.148, "5": 0.132, "6": 0.122}, "thermal_diffusivity_at_300_k_mm2_per_s": 0.111, "by_temperature_w_per_m_k": {"100 K": 0.124, "150 K": 0.129, "200 K": 0.131, "250 K": 0.132, "300 K": 0.133, "400 K": 0.133, "500 K": 0.133, "600 K": 0.134}, "notes_on_the_results": {"cautions": ["In cells 4 and 5, some interpolated modes away from Γ are imaginary, and are left out.", "Cell 4: Its response to a field was very uneven, or off by over 10% by the program's estimate, so it was run again without the field."]}}, "minimum_thermal_conductivity": {"method": "Cahill and Pohl's formula, for comparison, with the speeds of sound from Voigt's averages of VASP's r²SCAN+rVV10 elastic constants. For those a learned potential proposed how the ions follow a strain.", "known_error": "It reads high. For about 35 chalcogenides, the value at 300 K was a median 1.3 times the measured one, and 1.1 to 2.1 for eight in ten. Such cells' Young's moduli average about 14% under the measured ones, so the speeds are probably a little low.", "longitudinal_and_transverse_speeds_km_per_s": [2.25, 1.22], "at_300_k_w_per_m_k": 0.25, "at_high_temperature_w_per_m_k": 0.25}, "thermodynamics": {"method": "Our harmonic sums over the same r²SCAN+rVV10 modes of our DFT code, at constant volume.", "known_error": "They weren't checked against measurements. They leave out anharmonicity, expansion, the glass transition and the configurational entropy.", "heat_capacity_j_per_g_k": {"100 K": 0.183, "150 K": 0.209, "200 K": 0.221, "250 K": 0.228, "300 K": 0.232, "400 K": 0.237, "500 K": 0.239, "600 K": 0.24}, "vibrational_entropy_at_300_k_j_per_k_and_mole_of_atoms": 45.5, "zero_point_energy_mev_per_atom": 23.3}, "vibrations": {"method": "Our sums over the same harmonic r²SCAN+rVV10 modes and Allen–Feldman diffusivities of our DFT code, with the cells pooled. A participation ratio is 1 where all atoms share a mode's energy equally.", "known_error": "They weren't checked against measurements. In four cells of various glasses, VASP's wavenumbers agreed within about 5 cm⁻¹ (root mean square). So small a cell describes the lowest band poorly, and overstates a localised mode's participation ratio.", "columns": ["per cent of the modes", "their mean diffusivity in mm²/s", "per cent of the conductivity at 300 K", "their mean participation ratio at Γ", "per cent of the infrared intensity at Γ, by the Born charges of cells 1, 2 and 6"], "by_wavenumber_per_cm": {"0 to 50": [21.9, 0.269, 55.3, 0.41, 4.9], "50 to 100": [29.2, 0.12, 32.7, 0.36, 15.7], "100 to 150": [18.1, 0.049, 8.0, 0.2, 19.0], "150 to 200": [14.7, 0.024, 3.2, 0.14, 6.9], "200 to 250": [3.6, 0.006, 0.2, 0.04, 8.7], "250 to 300": [3.5, 0.007, 0.2, 0.03, 14.9], "300 to 350": [3.8, 0.009, 0.3, 0.05, 14.7], "350 to 400": [4.5, 0.006, 0.2, 0.05, 12.2], "400 to 450": [0.6, 0.002, 0.0, 0.04, 3.0]}}, "dielectric_response": {"method": "Perturbation theory in r²SCAN+rVV10 by our DFT code, on one shifted k-point, with the ions' part from the harmonic modes at Γ. One soft mode can dominate that part in a cell, so these are medians over cells 1, 2 and 6.", "known_error": "These weren't checked against measurements, and defect levels in a quenched cell's gap can inflate them. In 99 chalcogenide cells the electronic constant was a median 6% above that of a method in VASP, and the static one 9%. In cells 1, 2 and 6, the program warned that the k-points may be too few for this response.", "electronic_dielectric_constant": 14.1, "static_dielectric_constant": 28.1, "mean_born_charges_e": {"Ge": 2.74, "S": -2.18, "Sb": 3.09, "Te": -0.56}}, "run_times": ["r²SCAN+rVV10 relaxation, perturbation theory with a field and Allen–Feldman sums in our DFT code, 4 runs (98 to 102 atoms): 1,081 to 2,921 s each on 16 vCPUs (AMD EPYC).", "r²SCAN+rVV10 relaxation, perturbation theory and Allen–Feldman sums in our DFT code, 3 runs (98 to 102 atoms): 961 to 2,650 s each on 16 vCPUs (AMD EPYC)."]}